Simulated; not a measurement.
{"formula": "Au6Sn2Bi", "space_group": "C2/c", "property": "Mössbauer parameters", "of": {"nucleus": "119Sn"}, "method": {"name": "r²SCAN", "program": "dft", "known_error": "In our tests its isomer shifts missed 27 measured ones by 0.12 mm/s on average, and its splittings were typically a quarter off, and too large for tin(II)."}, "notes": ["The parameters are for atoms at rest. Velocities are for the γ ray of 23.87 keV. The splitting has the sign of eQVzz, for the excited level's tabulated quadrupole moment Q of −132 mb (Stone, IAEA, INDC(NDS)-0833, 2021).", "The isomer shift is against CaSnO₃ or SnO₂, from the density at the nucleus by a straight line that is fitted to the measured shifts of 27 sites. How well it ranks similar crystals hasn't been tested.", "Spin–orbit coupling is left out, which can move the gradients at and beside Au, Sn and Bi. In our tests it moved some heavy elements' by next to nothing, and Bi's in Bi₂Se₃ by over half."], "values": {"sites": {"Sn": {"isomer_shift_mm_per_s": 2.18, "quadrupole_splitting_mm_per_s": -0.49, "Vzz_1e21_V_per_m2": 5.92, "asymmetry": 0.18, "Vzz_axis": "at 86° to its shortest bond (to Au)"}}}, "structure": {"cell": {"a": 11.645, "b": 9.378, "c": 7.883, "beta": 112.79}, "sites": [["Au", "8f", 0.0787, 0.0929, 0.4372], ["Au", "8f", 0.0981, 0.3339, 0.6656], ["Au", "8f", 0.1405, 0.212, 0.0335], ["Sn", "8f", 0.2294, 0.0422, 0.7963], ["Bi", "4e", 0, 0.3863, 0.25]], "relaxed_in": "r²SCAN", "starting_structure": "a calculated one from the Alexandria database"}, "ground_state": {"method": "r²SCAN", "program": "dft", "energy_above_hull_meV_per_atom": 62, "magnetic_order": "none"}, "notes_on_the_results": {"notes": ["By Löwdin's projections, Sn's valence shell holds 1.67 s and 2.79 p electrons, of which the p orbital along the axis of Vzz holds 0.88 electrons, and the two across it 0.95 each on average. These counts move charge from anions to cations, so they compare only between sites with like neighbours, and to about 0.03 electron. In our tests an imbalance of under 0.2 electron followed the gradient poorly. In a few test crystals an s electron was worth about +3.6 mm/s of shift, and a p electron −0.4."]}, "run_times": {"this_property": ["r²SCAN single point with electric field gradients, 2 runs (18 atoms): 41 s (245 k-points) and 50 s (480 k-points) on 16 vCPUs (Intel Xeon).", "r²SCAN single point (18 atoms, 245 k-points): 2.6 min on 16 vCPUs (Intel Xeon).", "Together these used 67 vCPU-minutes."]}}